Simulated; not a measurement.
{"formula": "Cd2Os(CN)6", "space_group": "P-31m", "property": "infrared spectrum", "method": {"name": "r²SCAN, from the harmonic vibrations at Γ and the Born charges", "program": "dft", "known_error": "In our tests of r²SCAN on 200 measured infrared and Raman lines of 41 crystals, half of the frequencies were within 1.6% and nine in ten within 7%, soft ones worst, but no intensity was compared with a measurement."}, "notes": ["By symmetry, the optical modes are 4A1g + 7Eg, seen in Raman spectra alone; 5A2u + 7Eu, seen in infrared spectra alone; and 2A1u + 3A2g, seen in neither.", "Only a few kinds of bond are examined in naming a mode's motion, so it may also stretch others.", "The lines are at their harmonic, transverse frequencies. Stability away from Γ wasn't calculated. Intensities are areas, averaged over directions and for a mole of the formula as it's written. A relative one has the largest as 100, and is null where symmetry forbids the line. Brackets give the direction of the field that is absorbed. Only the main shares of the kinetic energy are given.", "The values leave out spin–orbit coupling.", "The remaining notes are on the crystal's structure and ground state.", "The gap in r²SCAN is typically 20 to 30% too narrow, by our tests.", "With spin–orbit coupling a gap in r²SCAN is usually too narrow, so it needn't be nearer the real one than the gap without."], "structure": {"cell": {"a": 6.363, "c": 6.616}, "sites": [["Cd", "2c", "1/3", "2/3", 0], ["Os", "1b", 0, 0, 0.5], ["C", "6k", 0.2501, 0, 0.3153], ["N", "6k", 0.3864, 0, 0.1956]], "relaxed_in": "r²SCAN", "starting_structure": "a calculated one from the Open Quantum Materials Database"}, "values": {"infrared_active_lines": 12, "strongest_line_cm-1": 2037, "its_intensity_km_per_mol": 6466, "total_intensity_km_per_mol": 13044, "highest_polar_longitudinal_frequency_cm-1": 2111, "lines": [{"frequency_cm-1": 72, "symmetry": "A2g", "relative_intensity": null, "raman_active": false, "kinetic_energy": "Cd 93%"}, {"frequency_cm-1": 92, "symmetry": "Eu (⊥ c)", "relative_intensity": 2, "raman_active": false, "kinetic_energy": "Cd 45%, Os 44%"}, {"frequency_cm-1": 105, "symmetry": "Eg", "relative_intensity": null, "raman_active": true, "kinetic_energy": "Cd 41%, N 41%, C 18%", "motion": "shifts CN groups"}, {"frequency_cm-1": 115, "symmetry": "A2u (∥ c)", "relative_intensity": 1, "raman_active": false, "kinetic_energy": "Os 45%, Cd 39%"}, {"frequency_cm-1": 144, "symmetry": "Eg", "relative_intensity": null, "raman_active": true, "kinetic_energy": "Cd 55%, N 31%"}, {"frequency_cm-1": 159, "symmetry": "Eu (⊥ c)", "relative_intensity": 1, "raman_active": false, "kinetic_energy": "N 81%", "motion": "shifts CN groups"}, {"frequency_cm-1": 170, "symmetry": "A2u (∥ c)", "relative_intensity": 4, "raman_active": false, "kinetic_energy": "N 72%, Cd 20%", "motion": "shifts CN groups"}, {"frequency_cm-1": 185, "symmetry": "A1g", "relative_intensity": null, "raman_active": true, "kinetic_energy": "N 88%", "motion": "shifts CN groups"}, {"frequency_cm-1": 187, "symmetry": "Eg", "relative_intensity": null, "raman_active": true, "kinetic_energy": "N 83%", "motion": "shifts CN groups"}, {"frequency_cm-1": 241, "symmetry": "A2g", "relative_intensity": null, "raman_active": false, "kinetic_energy": "C 51%, N 43%", "motion": "shifts CN groups"}, {"frequency_cm-1": 249, "symmetry": "Eu (⊥ c)", "relative_intensity": 5, "raman_active": false, "kinetic_energy": "N 77%", "motion": "shifts CN groups"}, {"frequency_cm-1": 333, "symmetry": "A1u", "relative_intensity": null, "raman_active": false, "kinetic_energy": "N 75%, C 25%", "motion": "shifts CN groups"}, {"frequency_cm-1": 363, "symmetry": "Eg", "relative_intensity": null, "raman_active": true, "kinetic_energy": "C 69%, N 31%", "motion": "turns CN groups"}, {"frequency_cm-1": 396, "symmetry": "A2g", "relative_intensity": null, "raman_active": false, "kinetic_energy": "N 53%, C 47%", "motion": "turns CN groups"}, {"frequency_cm-1": 430, "symmetry": "Eu (⊥ c)", "relative_intensity": 0, "raman_active": false, "kinetic_energy": "N 48%, C 40%", "motion": "shifts CN groups"}, {"frequency_cm-1": 442, "symmetry": "A2u (∥ c)", "relative_intensity": 0, "raman_active": false, "kinetic_energy": "N 46%, C 38%", "motion": "shifts CN groups"}, {"frequency_cm-1": 481, "symmetry": "A1g", "relative_intensity": null, "raman_active": true, "kinetic_energy": "C 82%, N 18%", "motion": "turns CN groups"}, {"frequency_cm-1": 501, "symmetry": "Eg", "relative_intensity": null, "raman_active": true, "kinetic_energy": "C 82%, N 18%", "motion": "turns CN groups"}, {"frequency_cm-1": 522, "symmetry": "Eu (⊥ c)", "relative_intensity": 1, "raman_active": false, "kinetic_energy": "C 85%", "motion": "turns CN groups"}, {"frequency_cm-1": 536, "symmetry": "Eg", "relative_intensity": null, "raman_active": true, "kinetic_energy": "N 53%, C 47%", "motion": "shifts CN groups"}, {"frequency_cm-1": 549, "symmetry": "A1u", "relative_intensity": null, "raman_active": false, "kinetic_energy": "C 75%, N 25%", "motion": "turns CN groups"}, {"frequency_cm-1": 557, "symmetry": "A1g", "relative_intensity": null, "raman_active": true, "kinetic_energy": "N 53%, C 47%", "motion": "shifts CN groups"}, {"frequency_cm-1": 572, "symmetry": "A2u (∥ c)", "relative_intensity": 2, "raman_active": false, "kinetic_energy": "C 83%", "motion": "turns CN groups"}, {"frequency_cm-1": 592, "symmetry": "Eu (⊥ c)", "relative_intensity": 7, "raman_active": false, "kinetic_energy": "C 79%", "motion": "turns CN groups"}, {"frequency_cm-1": 2037, "symmetry": "Eu (⊥ c)", "relative_intensity": 100, "raman_active": false, "kinetic_energy": "C 55%, N 45%", "motion": "stretches C–N"}, {"frequency_cm-1": 2048, "symmetry": "A2u (∥ c)", "relative_intensity": 77, "raman_active": false, "kinetic_energy": "C 55%, N 45%", "motion": "stretches C–N"}, {"frequency_cm-1": 2074, "symmetry": "Eg", "relative_intensity": null, "raman_active": true, "kinetic_energy": "C 57%, N 43%", "motion": "stretches C–N"}, {"frequency_cm-1": 2169, "symmetry": "A1g", "relative_intensity": null, "raman_active": true, "kinetic_energy": "C 58%, N 42%", "motion": "stretches C–N"}]}, "ground_state": {"method": "r²SCAN", "program": "dft", "energy_above_hull_meV_per_atom": 114, "magnetic_order": "none"}, "notes_on_the_results": {"notes": ["The Born charges, as means over directions and each element's atoms, are 2.88 for Cd, −3.51 for Os, 1.44 for C and −1.81 for N. A line's dipole needn't follow from the mean Born charges, since their principal values run from 0.38 to 3.48 for C and from −3.68 to −0.70 for N."]}, "run_times": {"this_property": ["r²SCAN DFPT Γ-point phonons, permittivity and Born charges with their ground state (15 atoms, 81 k-points, further k-points of its own for the field's response): 51 s on 16 vCPUs (Intel Xeon)."]}}